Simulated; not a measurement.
{"formula": "Nb3VMo", "space_group": "C2/m", "property": "orbital make-up of the electronic states", "method": {"name": "r²SCAN, with Löwdin's projections of the states", "program": "our DFT code", "known_error": "In our tests on 61 crystals, our DFT code and VASP agreed within 0.05 eV on a centre and 1 point on a share nine times in ten, but another choice of orbitals often changes a share by 10 to 60% of itself, and typically moves a centre by 0.1 eV, or by 0.3 for an early metal's d and 0.7 for a metal's p."}, "notes": ["Our DFT code projects the states on free atoms' orbitals, made orthogonal by Löwdin's method, and our own script averages over energy, so counts and shares are approximate.", "A shell's centre is the mean energy of the middle 80% of its filled states, over all its element's atoms, and its marks are the means around their 10% and 90% points. Its count includes its share of the bonds, so a formally empty shell has one too.", "Energies are from the Fermi level, and states are counted down to −17 eV. A shell may have gaps between its marks, so its centre is a mean and needn't be a level. Weight in a distant band can pull a mark far out, and the centre too.", "Densities of states are of both spins, and are converged to about 5%, except beside narrow peaks and in dips. Those at the Fermi level are averaged over about 0.1 eV, so beside a steep edge they take in its tail.", "The rest of the states lies in shells that aren't named, such as most elements' outer s, or in no orbital, as between the atoms. Most metals' empty p shells aren't projected on, so their neighbours' counts and shares take in part of that weight.", "The remaining notes are on the crystal's structure and ground state.", "r²SCAN can give a metal moments that are too large, or that the real one lacks, and can choose the wrong order."], "caution": "The crystal's structure or ground state is in some doubt; see the notes after the results.", "values": {"filled_shells": {"Nb 4d": {"electrons_per_atom": 4.3, "centre_eV": -1.92, "lower_mark_eV": -3.6, "upper_mark_eV": -0.5}, "V 3d": {"electrons_per_atom": 3.8, "centre_eV": -1.36, "lower_mark_eV": -3.0, "upper_mark_eV": -0.3}, "Mo 4d": {"electrons_per_atom": 5.3, "centre_eV": -2.01, "lower_mark_eV": -3.6, "upper_mark_eV": -0.6}}, "states_at_the_fermi_level_per_eV_per_atom": 0.91, "mean_states_per_eV_per_atom_in_ranges_from_the_fermi_level": {"−1.5 to 0 eV": 1.32, "−0.3 to 0 eV": 1.07, "0 to 0.3 eV": 0.85, "0 to 1.5 eV": 0.64}, "shares_at_the_fermi_level_percent": {"Nb 4d": 50, "V 3d": 23, "Mo 4d": 12, "the rest": 15}, "states_at_the_fermi_level_per_eV_per_atom_of_its_element": {"Nb 4d": 0.77, "V 3d": 1.04, "Mo 4d": 0.53}}, "structure": {"cell": {"a": 13.3, "b": 4.584, "c": 5.548, "beta": 97.65}, "sites": [["Nb", "4i", 0.006, 0, 0.2537], ["Nb", "4i", 0.2027, 0, 0.6508], ["Nb", "4i", 0.3958, 0, 0.0514], ["V", "4i", 0.4029, 0, 0.5498], ["Mo", "4i", 0.1993, 0, 0.1533]], "relaxed_in": "r²SCAN", "starting_structure": "a calculated one from the Alexandria database"}, "ground_state": {"method": "r²SCAN", "program": "our DFT code", "energy_above_hull_meV_per_atom": 40, "magnetic_order": "antiferromagnetic"}, "notes_on_the_results": {"notes": ["Within 1.5 eV of the Fermi level the density of states, per eV and atom and averaged over about 0.1 eV, is highest (1.66) at −0.70 eV. It stays above half of that from −2.12 to +0.18 eV, which reaches beyond those 1.5 eV. Within 1.5 eV of the Fermi level it is lowest (0.47) at +0.90 eV.", "The remaining notes are on the crystal's structure and ground state.", "Against the structure on which the magnetic orders were first compared, the lowest one's relaxation strains the crystal by up to 1.4%."]}, "run_times": {"this_property": ["Our DFT code, r²SCAN single point with density of states (20 atoms, 8×8×8 k-mesh, 15×15×15 k-mesh for the density of states, spin-polarised): 4.3 min on 16 vCPUs (AMD EPYC)."]}}